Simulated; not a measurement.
{"formula": "Pb7Bi4Se13", "space_group": "C2/m", "property": "relaxed structure and ground state", "method": {"name": "PBE", "program": "VASP 6.6.1", "in_general": "The crystal is relaxed with density functional theory in VASP, a plane-wave PAW code, using PBE, a GGA functional, with spin. DFT starts from a learned potential's guess (PET-MAD or PET-OMat) where that lies near the starting structure, and from the starting structure too where the guess goes far. A few collinear magnetic orders are tried wherever a moment survives, and the relaxation keeps the starting symmetry unless such an order lowers it. All this is at 0 K, for perfectly ordered crystals, without zero-point energy, spin–orbit coupling, a Hubbard U or long-range dispersion forces. VASP gives the energies, forces and stresses, and our own optimiser moves the atoms and the cell, with the stress corrected for the finite cutoff.", "caveats": ["Spin–orbit coupling, which is left out, may narrow or close this gap. In our tests on 266 insulators with bismuth, pooled over methods from PBE and r²SCAN to hybrids and G₀W₀, it took 0.45 eV off the gap in the median, and up to 1.7.", "The real crystal has Pb and Bi partly mixed. This is an ordered model of it."]}, "values": {"volume_Å3_per_atom": 30.44, "density_g_per_cm3": 7.53, "formation_energy_eV_per_atom": -0.479, "band_gap_eV": 0.62, "least_direct_gap_eV": 0.63, "magnetic_order": "none"}, "structure": {"cell": {"a": 14.314, "b": 4.281, "c": 24.01, "beta": 96.72}, "sites": [["Pb", "2a", 0, 0, 0], ["Pb", "4i", 0.1455, 0, 0.5421], ["Pb", "4i", 0.2587, 0, 0.287], ["Pb", "4i", 0.4778, 0, 0.1624], ["Bi", "4i", 0.2573, 0, 0.9139], ["Bi", "4i", 0.4398, 0, 0.6231], ["Se", "2d", 0, 0.5, 0.5], ["Se", "4i", 0.0754, 0, 0.6515], ["Se", "4i", 0.1209, 0, 0.1163], ["Se", "4i", 0.1516, 0, 0.8078], ["Se", "4i", 0.2083, 0, 0.4092], ["Se", "4i", 0.3673, 0, 0.0407], ["Se", "4i", 0.3827, 0, 0.7309]], "relaxed_in": "PBE", "starting_structure": "a calculated one from the Materials Project", "before_relaxation": {"space_group": "C2/m", "cell": {"a": 14.303, "b": 4.3, "c": 23.938, "beta": 97.31}, "sites": [["Pb", "2a", 0, 0, 0], ["Pb", "4i", 0.1465, 0, 0.542], ["Pb", "4i", 0.2673, 0, 0.2819], ["Pb", "4i", 0.4892, 0, 0.1632], ["Bi", "4i", 0.2515, 0, 0.9133], ["Bi", "4i", 0.4385, 0, 0.6227], ["Se", "2d", 0, 0.5, 0.5], ["Se", "4i", 0.0767, 0, 0.6525], ["Se", "4i", 0.1264, 0, 0.1182], ["Se", "4i", 0.1423, 0, 0.8068], ["Se", "4i", 0.2078, 0, 0.4104], ["Se", "4i", 0.3684, 0, 0.0399], ["Se", "4i", 0.3769, 0, 0.7303]]}}, "notes_on_the_results": {"notes": ["Relaxed Pb₇Bi₄Se₁₃: space group C2/m, 24 atoms in the primitive cell, 30.44 Å³ per atom, 7.53 g/cm³", "Neighbours: Pb1, Pb2 and Pb4 have 6 Se at 2.92 to 3.42 Å [PbSe₆ octahedron, uneven bonds, angles 83 to 99°]. Pb3 has 7 Se at 2.94 to 3.48 Å. Bi1 and Bi2 have 6 Se at 2.80 to 3.26 Å [BiSe₆ octahedron, uneven bonds, angles 85 to 95°]. Se1 has 4 Pb at 3.07 Å and 2 Bi at 3.17 Å. Se2 has 2 Bi at 2.92 Å and 3 Pb (1 at 2.92 and 2 at 3.40 Å). Se3 has 2 Bi at 2.91 Å and 3 Pb (1 at 3.11 and 2 at 3.25 Å). Se4 has 1 Bi at 2.81 Å and 4 Pb (2 at 2.97 and 2 at 3.48 Å). Se5 has 2 Bi at 3.05 Å and 4 Pb (1 at 3.10, 2 at 3.12 and 1 at 3.42 Å). Se6 has 3 Bi (2 at 3.07 and 1 at 3.26 Å) and 3 Pb (2 at 3.09 and 1 at 3.16 Å). Se7 has 1 Bi at 2.80 Å and 3 Pb (2 at 2.94 and 1 at 3.06 Å).", "DFT ends in this structure both from the starting structure and from a learned potential's guess.", "Formation energy: −0.479 eV per atom, from fcc Pb (space group Fm-3m), rhombohedral Bi (space group R-3m) and trigonal Se (space group P3_121).", "Magnetism: no moments survive from a start with parallel spins.", "Band gap (PBE): 0.62 eV, indirect, from a point near k = (0.8, 0, −0.33) to the zone-boundary point k = (1, 0, −0.5). At their nearest, the two edges' k-points lie 0.09 Å⁻¹ apart. The least direct gap is 0.63 eV, at the zone-boundary point k = (1, 0, −0.5). Spin–orbit coupling, which is left out, may narrow or close this gap. In our tests on 266 insulators with bismuth, pooled over methods from PBE and r²SCAN to hybrids and G₀W₀, it took 0.45 eV off the gap in the median, and up to 1.7. Here k is in the reciprocal axes of the conventional cell."]}, "run_times": {"this_calculation": ["The learned potential PET-MAD, first guess at the structure, which DFT may not use (24 atoms): 15 s on 4 vCPUs (AMD EPYC).", "VASP, PBE single point, 3 runs (24 atoms): from 1.8 min (12 k-points, spin-polarised, light settings) to 3.4 min (40 k-points) on 32 vCPUs (AMD EPYC), summing to 7.2 min.", "The learned potential PET-OMat, finite-difference Hessian to precondition DFT's relaxation, 2 runs (24 atoms): 15 s each on 4 vCPUs (AMD EPYC).", "VASP, PBE relaxation, 2 runs (24 atoms): 5.4 min (12 k-points, 5 steps) and 6.5 min (20 k-points, 4 steps) on 32 vCPUs (AMD EPYC).", "VASP, PBE single point with band energies (24 atoms, 40 k-points, bands at 168 k-points): 21 min on 32 vCPUs (AMD EPYC).", "Together these used 21 vCPU-hours."]}}